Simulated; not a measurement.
{"formula": "NiTiO3", "space_group": "R-3", "property": "relaxed structure and ground state", "method": {"name": "vdW-DF2", "program": "VASP 6.6.1", "in_general": "The crystal is relaxed with density functional theory in VASP, a plane-wave PAW code, using vdW-DF2, a nonlocal van der Waals functional, with spin. DFT starts from a learned potential's guess (PET-MAD or PET-OMat) where that lies near the starting structure, and from the starting structure too where the guess goes far. A few collinear magnetic orders are tried wherever a moment survives, and the relaxation keeps the starting symmetry unless such an order lowers it. All this is at 0 K, for perfectly ordered crystals, without zero-point energy, spin–orbit coupling or a Hubbard U. VASP gives the energies, forces and stresses, and our own optimiser moves the atoms and the cell, with the stress corrected for the finite cutoff.", "caveats": ["This functional's exchange is a GGA's, which makes a magnetic insulator's gap far too narrow, or closes it. In our test rev-vdW-DF2 gave NiCl₂ 1.0 eV, where HSE06 gave 4.2."]}, "notes": ["This functional's exchange is a GGA's, which makes a magnetic insulator's gap far too narrow, or closes it. In our test rev-vdW-DF2 gave NiCl₂ 1.0 eV, where HSE06 gave 4.2."], "values": {"volume_Å3_per_atom": 10.82, "density_g_per_cm3": 4.74, "formation_energy_eV_per_atom": -2.41, "band_gap_eV": 1.41, "least_direct_gap_eV": 1.43, "magnetic_order": "antiferromagnetic", "net_spin_moment_μB_per_formula_unit": 0.0, "largest_atomic_spin_moment_μB": 1.52}, "structure": {"cell": {"a": 5.149, "c": 14.14}, "sites": [["Ni", "6c", 0, 0, 0.15], ["Ti", "6c", 0, 0, 0.3578], ["O", "18f", 0.016, 0.6994, 0.2533]], "relaxed_in": "vdW-DF2", "starting_structure": "a measured one from the Crystallography Open Database", "before_relaxation": {"space_group": "R-3", "cell": {"a": 5.032, "c": 13.792}, "sites": [["Ni", "6c", 0, 0, 0.1494], ["Ti", "6c", 0, 0, 0.3555], ["O", "18f", 0.0178, 0.7027, 0.2545]]}}, "measured": ["Measured at an unlisted temperature: a = 5.032 Å and c = 13.792 Å (Liferovich and Mitchell, Physics and Chemistry of Minerals, 2005; COD 9007389). The relaxed volume is 7.3% larger. In the measured cell, the relaxed fractional coordinates put every atom within 0.04 Å of its measured place."], "notes_on_the_results": {"notes": ["Relaxed NiTiO₃: space group R-3, 10 atoms in the primitive cell, 10.82 Å³ per atom, 4.74 g/cm³", "Neighbours: Ni has 6 O (3 at 2.09 and 3 at 2.16 Å) [NiO₆ octahedron, angles 79 to 99°]. Ti has 6 O (3 at 1.90 and 3 at 2.17 Å) [TiO₆ octahedron, uneven bonds, angles 79 to 104°]. O has 2 Ti at 1.90 and 2.17 Å and 2 Ni at 2.09 and 2.16 Å. The shortest Ni–Ti distance is 2.94 Å, Ni–Ni 3.01 Å and Ti–Ti 3.05 Å.", "Formation energy: −2.410 eV per atom, from ferromagnetic fcc Ni (space group Fm-3m), hcp Ti (space group P6_3/mmc) and O₂ molecules.", "Magnetism: antiferromagnetic, with no net moment. Spins are opposed in all of the Ni–Ni pairs at 3.01 Å and in all at 4.24 Å. The spins form alternating (012) layers, 1.5 to 2.3 Å apart. The moments within atomic spheres, whose radii are about 0.4 of each atom's shortest bond and so grow with it, are Ni ±1.52 μB.", "This is the lowest state found from nine collinear starts. On the structure relaxed from parallel spins, rougher runs with fewer k-points give the states these energies in meV per Ni, by the share of Ni–Ni pairs that are opposed: this order (all at 3.01 Å and all at 4.23 Å), −9.4; all at 3.01 Å and none at 4.23 Å, −8.7; none at 3.01 Å and all at 4.23 Å, −7.9; 2/3 at 3.01 Å and none at 4.23 Å, −7.3; parallel, 0. With each relaxed and with the full k-points, this state lies 10.2 meV per Ni below parallel spins. The list leaves out further states, from −5.3 up.", "Band gap (vdW-DF2): 1.41 eV, indirect, from a point near k = (0.15, 0.35, 0.57) to the zone-boundary point k = (0, 0.5, 1). At their nearest, the two edges' k-points lie 0.28 Å⁻¹ apart. The least direct gap is 1.43 eV, at the zone-boundary point k = (0, 0.5, 1). Here k is in the reciprocal axes of the conventional cell."]}, "run_times": {"this_calculation": ["VASP, vdW-DF2 single point, 7 runs (10 atoms): from 31 s (50 k-points, light settings) to 3.7 min (6×6×6 k-mesh, spin-polarised) on 16 vCPUs, summing to 10 min.", "VASP, vdW-DF2 single point, 6 runs (20 atoms, spin-polarised, light settings): from 66 s (25 k-points) to 3.0 min (32 k-points) on 32 vCPUs, summing to 12 min.", "The learned potential PET-OMat, finite-difference Hessian to precondition DFT's relaxation, 2 runs (10 atoms): 10 to 11 s each on 4 vCPUs.", "VASP, vdW-DF2 relaxation, 2 runs (10 atoms, spin-polarised): 2.7 min (50 k-points, 4 steps) and 6.6 min (6×6×6 k-mesh, 3 steps) on 16 vCPUs (AMD EPYC).", "VASP, vdW-DF2 single point with band energies (10 atoms, 6×6×6 k-mesh, bands at 128 k-points, spin-polarised): 5.4 min on 16 vCPUs (Intel Xeon).", "Together these used 13 vCPU-hours."]}}